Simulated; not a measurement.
{"formula": "Mg5Se4S", "space_group": "Immm", "property": "point defect", "of": {"defect": "Fe on Mg's site", "site": ["Mg", "4i", 0, 0, 0.2016]}, "method": {"name": "HSE06 supercell at one k-point, with the atoms held where r²SCAN left them after a search in PBEsol, and corrected for its size", "program": "VASP 6.6.1, with our DFT code for the band gap and the permittivities, and pydefect 0.10.1 for the correction", "known_error": "Twelve levels of V to Ni in five semiconductors, none an oxide or halide, lay 0.2 eV too near the valence band on average and up to 0.75."}, "notes": ["VASP then ran HSE06 on five of the defect's structures and on the perfect cell, with the atoms held. Those are the states that were stable in r²SCAN or might become so, with any other spin that lay lowest in PBEsol but that neither of the two could hold, and the hybrid hasn't tested any other charge. The valence-band top is the perfect cell's highest level, moved by r²SCAN's step from its k-point to the true top, and the gap of 2.7 eV is HSE06's by our DFT code.", "Where Fe has a partly filled d or f shell, its levels are less sure, since its structures and spins come from semilocal functionals, and a hybrid too can misplace such a shell.", "An electron that might trap itself beside it wasn't sought. Only the nearest neighbours are listed, so longer bonds may be left out.", "The remaining notes are on the crystal's structure and ground state.", "The gap in r²SCAN is typically 20 to 30% too narrow, by our tests."], "caution": "Some of these results are doubtful; see the notes after them.", "structure": {"cell": {"a": 3.83, "b": 5.422, "c": 19.167}, "sites": [["Mg", "2a", 0, 0, 0], ["Mg", "4i", 0, 0, 0.2016], ["Mg", "4i", 0, 0, 0.4055], ["Se", "4j", 0.5, 0, 0.0991], ["Se", "4j", 0.5, 0, 0.302], ["S", "2d", 0.5, 0, 0.5]], "relaxed_in": "r²SCAN", "starting_structure": "a calculated one from the Alexandria database"}, "values": {"host_band_gap_eV": 2.69, "stable_charges": [1, 0], "transition_levels": [{"charges": "+1/0", "above_valence_band_eV": 0.36, "below_conduction_band_eV": 2.33}]}, "ground_state": {"method": "r²SCAN", "program": "our DFT code", "energy_above_hull_meV_per_atom": 17, "magnetic_order": "none"}, "notes_on_the_results": {"notes": ["Charges from +4 to −4 were calculated, in a supercell of 60 atoms whose images lie 11.5 Å apart. There, at one mean-value k-point, away from Γ, VASP relaxed 52 defect structures with PBEsol, and then, with r²SCAN, the best at each charge that the defect held. A relaxation stops, often at its first step in the second functional, once it is predicted to gain under 4 meV more in the first or 8 meV in the second, and that gain is counted. One that runs out of steps may have up to 50 meV left. The size correction (after Kumagai and Oba) uses a static permittivity of 16.7 to 18.6 by axis. Of three sites it is on the one that is lowest at a charge of 0, by 0.03 and 0.13 eV in PBEsol. Its other charges were started only there, and on another site its levels may differ.", "As the Fermi level rises through the gap, the defect's charge goes from +1 to 0. (+1/0) lies 0.36 eV above the valence-band top and 2.33 eV below the conduction-band bottom. No negative state was found to be stable in the gap (though the crossing (0/−1) lies only 0.02 eV inside the conduction band).", "Counting from the valence-band top, the study from r²SCAN's energies, in the same gap, has (+1/0) at 0.83 eV; (0/−1) at 2.54 eV.", "At a charge of 0, with four unpaired electrons and 95% of the atoms' spin on one Fe, it has 6 Se at 2.65 to 2.72 Å, where Mg had 6 Se at 2.71 to 2.74 Å. At a charge of +1, with five unpaired electrons and 87% of the atoms' spin on one Fe, it has 6 Se at 2.58 to 2.74 Å, where Mg had 6 Se at 2.71 to 2.74 Å.", "HSE06 often makes so wide a gap too narrow, by a few tenths of an eV or, in the widest, by over 2 eV, so levels may lie further from one edge or both than is given, and one just inside the true gap may be missed."]}, "run_times": {"this_property": ["Our DFT code, r²SCAN single point (10 atoms, 48 k-points): 8 s on 4 vCPUs (AMD EPYC).", "Our DFT code, HSE06 single point with band energies (10 atoms, 64 k-points, bands at 1 k-point): 61 s on 16 vCPUs (AMD EPYC).", "Our DFT code, r²SCAN single point with band energies (10 atoms, 144 k-points, bands at 4 k-points): 11 s on 4 vCPUs (AMD EPYC).", "Our DFT code, r²SCAN DFPT Γ-point phonons, permittivity and Born charges with their ground state (10 atoms, 80 k-points, further k-points of its own for the field's response): 34 s on 16 vCPUs (AMD EPYC).", "pydefect, finite-size charge corrections, 58 runs: 2 to 3 s each on 4 vCPUs, summing to 2.1 min.", "Its runs, timed or not, include those on the perfect crystal, and the semilocal search for the defect's structures."]}}